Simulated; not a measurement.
{"formula": "YCo3B2", "space_group": "P6/mmm", "property": "relaxed structure and ground state", "method": {"name": "r²SCAN+rVV10", "program": "dft", "in_general": "The crystal is relaxed with density functional theory in a plane-wave PAW code, using r²SCAN+rVV10, with spin. That is r²SCAN, a meta-GGA functional, with the nonlocal rVV10 term for dispersion forces. DFT starts from a learned potential's guess (PET-MAD or PET-OMat) where that lies near the starting structure, and from the starting structure too where the guess goes far. A few collinear magnetic orders are tried wherever a moment survives, and the relaxation keeps the starting symmetry unless such an order lowers it. All this is at 0 K, for perfectly ordered crystals, without zero-point energy, spin–orbit coupling or a Hubbard U.", "caveats": ["In our tests, without rVV10, r²SCAN made most magnetic metals' net moments too large, a few by over half. A weak moment can be several times too large, and even a large one may not be real.", "r²SCAN puts the magnetic metals Cr, Fe and Co too low in energy beside many of their compounds, so one that has been made can seem unstable, most of all where that element is among its competing phases. In our tests, the formation energies of CoSb, Co₂P, Zr₂Co, HfCo₂, FeGe, FeSi and Cr₃Si lay about 0.1 to 0.2 eV per atom above measured ones, but those of Pt's alloys with Cr or Fe (CrPt₃, FePt, FePt₃ and Fe₃Pt) lay about as far below."]}, "notes": ["r²SCAN puts the magnetic metals Cr, Fe and Co too low in energy beside many of their compounds, so one that has been made can seem unstable, most of all where that element is among its competing phases. In our tests, the formation energies of CoSb, Co₂P, Zr₂Co, HfCo₂, FeGe, FeSi and Cr₃Si lay about 0.1 to 0.2 eV per atom above measured ones, but those of Pt's alloys with Cr or Fe (CrPt₃, FePt, FePt₃ and Fe₃Pt) lay about as far below.", "In our tests, without rVV10, r²SCAN made most magnetic metals' net moments too large, a few by over half. A weak moment can be several times too large, and even a large one may not be real."], "structure": {"cell": {"a": 5.019, "c": 2.935}, "sites": [["Y", "1a", 0, 0, 0], ["Co", "3g", 0.5, 0, 0.5], ["B", "2c", "1/3", "2/3", 0]], "relaxed_in": "r²SCAN+rVV10", "starting_structure": "a measured one from the Crystallography Open Database", "before_relaxation": {"space_group": "P6/mmm", "cell": {"a": 5.051, "c": 3.035}, "sites": [["Y", "1a", 0, 0, 0], ["Co", "3g", 0.5, 0, 0.5], ["B", "2c", "1/3", "2/3", 0]]}}, "values": {"volume_Å3_per_atom": 10.67, "density_g_per_cm3": 7.45, "formation_energy_eV_per_atom": -0.418, "cohesive_energy_eV_per_atom": 5.74, "band_gap_eV": 0.0, "magnetic_order": "antiferromagnetic", "net_spin_moment_μB_per_formula_unit": 0.0, "largest_atomic_spin_moment_μB": 0.61}, "measured": ["Measured at an unlisted temperature: a = 5.051 Å and c = 3.035 Å (Ido et al., Journal of Applied Physics, 1994; COD 1510628). The relaxed volume is 4.5% smaller."], "notes_on_the_results": {"notes": ["Relaxed YCo₃B₂: space group P6/mmm, 6 atoms in the primitive cell, 10.67 Å³ per atom, 7.45 g/cm³", "Neighbours: Y has 6 B at 2.90 Å, 12 Co at 2.91 Å and 2 Y at 2.94 Å. Co has 4 B at 2.06 Å, 4 Co at 2.51 Å and 4 Y at 2.91 Å. B has 6 Co at 2.06 Å and 3 Y at 2.90 Å [BCo₆Y₃ tricapped trigonal prism].", "Formation energy: −0.418 eV per atom, from hcp Y (space group P6_3/mmc, ferromagnetic in r²SCAN+rVV10, unlike the real metal; the moments lower it by about 40 meV per atom), ferromagnetic fcc Co (space group Fm-3m, lower in r²SCAN+rVV10 than its usual form) and α-rhombohedral B (space group R-3m).", "Magnetism: antiferromagnetic, with no net moment. Spins are opposed in 2/3 of the Co–Co pairs at 2.51 Å and in none at 2.94 Å. The spins form (110) layers 1.3 Å apart, two up and two down. The moments within atomic spheres, whose radii are about 0.4 of each atom's shortest bond and so grow with it, are Co ±0.61 and ±0.57 μB.", "This is the lowest state found from seven collinear starts. On the structure relaxed from parallel spins, rougher runs with fewer k-points give the states these energies in meV per Co, by the share of Co–Co pairs that are opposed: this order (2/3 at 2.51 Å and 1/3 at 4.34 Å), −15.1; 2/3 at 2.51 Å and 2/3 at 4.34 Å, −9.2; parallel (0.4 μB on Co), 0; no moments, +18.8. With each relaxed and with the full k-points, this state lies 15.7 meV per Co below parallel spins.", "Band gap (r²SCAN+rVV10): none, so it is a metal. The density of states at the Fermi level, averaged over about 0.1 eV, is 0.32 per eV per atom."]}, "run_times": {"this_calculation": ["r²SCAN+rVV10 single point, 6 runs (6 atoms): from 4 s (588 k-points, light settings) to 15 s (576 k-points, spin-polarised, light settings) on 4 vCPUs, summing to 53 s.", "r²SCAN+rVV10 single point, 3 runs (12 atoms, spin-polarised): from 7 s (288 k-points, light settings) to 16 s (850 k-points) on 16 vCPUs (AMD EPYC), summing to 37 s.", "r²SCAN+rVV10 relaxation, 2 runs (spin-polarised): 10 s (6 atoms, 768 k-points, 6 steps) and 21 s (12 atoms, 850 k-points, 4 steps) on 16 vCPUs.", "r²SCAN+rVV10 single point (12 atoms, 294 k-points, spin-polarised, light settings): 28 s on 4 vCPUs (AMD EPYC).", "r²SCAN+rVV10 single point, 2 runs (12 atoms, spin-polarised, light settings): 37 s (294 k-points) and 60 s (288 k-points) on 16 vCPUs (AMD EPYC).", "r²SCAN+rVV10 single point with band energies (12 atoms, 850 k-points, bands at 308 k-points, spin-polarised): 26 s on 16 vCPUs (AMD EPYC).", "Together these used 56 vCPU-minutes."]}}